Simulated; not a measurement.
{"formula": "Ba7Br2Cl12", "space_group": "P-6", "property": "band gap", "method": {"name": "HSE06, without phonons or spin–orbit coupling, but for the values that name the coupling", "program": "dft"}, "notes": ["The change that spin–orbit coupling makes to the gap is from HSE06 made self-consistent with it."], "structure": {"cell": {"a": 12.467, "c": 4.704}, "sites": [["Ba", "1a", 0, 0, 0], ["Ba", "3j", 0.4161, 0.1241, 0], ["Ba", "3k", 0.1272, 0.7118, 0.5], ["Br", "1c", "1/3", "2/3", 0], ["Br", "1f", "2/3", "1/3", 0.5], ["Cl", "3j", 0.1165, 0.2785, 0], ["Cl", "3j", 0.4335, 0.3753, 0], ["Cl", "3k", 0.0487, 0.437, 0.5], ["Cl", "3k", 0.2217, 0.127, 0.5]], "relaxed_in": "r²SCAN+rVV10", "starting_structure": "a calculated one from the Alexandria database"}, "values": {"band_gap_eV": 5.92, "gap_type": "direct", "valence_top_at": "Γ", "conduction_bottom_at": "Γ", "least_direct_gap_eV": 5.92, "band_gap_with_spin_orbit_eV": 5.79, "least_direct_gap_with_spin_orbit_eV": 5.79}, "ground_state": {"method": "r²SCAN+rVV10", "program": "dft", "energy_above_hull_meV_per_atom": 28, "band_gap_eV": 5.15, "magnetic_order": "none"}, "notes_on_the_results": {"on_the_method": {"known_error": "In our tests on ten ionic halides to which it gave 4 to 6 eV, HSE06 was 1.1 to 2.6 eV narrower than the measured band gap."}}, "run_times": {"this_property": ["HSE06 single point with band energies (21 atoms, 16 k-points, bands at 2 k-points): 70 s on 16 vCPUs (Intel Xeon).", "r²SCAN+SOC single point with band energies (21 atoms, 20 k-points, with a search for the band edges over many further k-points): 20 s on 16 vCPUs (Intel Xeon).", "HSE06+SOC single point (21 atoms, 16 k-points): 3.5 min on 32 vCPUs (Intel Xeon).", "r²SCAN single point, 2 runs (21 atoms): 22 s (20 k-points) and 41 s (72 k-points) on 4 vCPUs (Intel Xeon).", "r²SCAN single point with band energies (21 atoms, 20 k-points, bands at 40 k-points): 28 s on 16 vCPUs (Intel Xeon).", "r²SCAN single point with band energies (21 atoms, 20 k-points, bands at 3 k-points): 20 s on 4 vCPUs (Intel Xeon).", "Together these used 2.5 vCPU-hours."]}}